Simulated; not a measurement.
{"formula": "Tl2ThF6", "space_group": "P-62m", "property": "refractive index and optical absorption", "method": {"name": "r²SCAN by independent particles, moved to HSE06's gap, without excitons, local fields, phonons or spin–orbit coupling", "program": "dft", "known_error": "In our tests on 54 crystals with direct gaps over 1.2 eV, it missed the refractive index measured below the gap by 3% on average, while Abbe numbers were about a quarter too high, and absorption near the edge was often only half the measured."}, "notes": ["If p, d or f levels of Tl form a band edge, spin–orbit coupling mixes them, which can brighten a weak or forbidden transition, though not one that parity forbids, and can shrink the spread between polarisations.", "The onsets share the error of HSE06's gap. In our tests on ten halides of Tl or Pb, HSE06 without spin–orbit coupling missed the measured gap by 0.3 eV on average, either way.", "In our tests on five halides of Tl or Pb, HSE06's gap with the coupling was 0.4 to 1.0 eV narrower than the measured one.", "The remaining notes are on the crystal's structure and ground state.", "Without spin–orbit coupling, the gap in r²SCAN of a halide of Tl or Pb is typically about 10% too narrow.", "With spin–orbit coupling a gap in r²SCAN is usually too narrow, so it needn't be nearer the real one than the gap without."], "caution": "Some of these results are doubtful; see the notes after them.", "structure": {"cell": {"a": 6.87, "c": 3.842}, "sites": [["Tl", "2c", "1/3", "2/3", 0], ["Th", "1b", 0, 0, 0.5], ["F", "3f", 0.2197, 0, 0], ["F", "3g", 0.6674, 0, 0.5]], "relaxed_in": "r²SCAN", "starting_structure": "a calculated one from the Alexandria database"}, "values": {"refractive_index_at_long_wavelengths": 1.79, "electronic_permittivity": 3.2, "refractive_index_at_589_nm": 1.82, "refractive_index_at_589_nm_by_polarisation": {"across c": 1.81, "along c": 1.85}, "birefringence_at_long_wavelengths": 0.031, "birefringence_at_589_nm": 0.041, "abbe_number": 34, "onset_of_direct_absorption_at_1_per_μm_eV": 4.82, "onset_above_band_gap_eV": 0.05, "onset_of_direct_absorption_at_10_per_μm_eV": 5.26, "direct_absorption_at_589_nm_per_μm": 0, "efficiency_of_an_ideal_solar_cell_0.5_μm_thick_by_direct_absorption_percent": 0.0}, "ground_state": {"method": "r²SCAN", "program": "dft", "energy_above_hull_meV_per_atom": 0, "magnetic_order": "none"}, "notes_on_the_results": {"notes": ["Every transition is moved up by 0.60 eV, which makes the least direct gap 4.77 eV, as in HSE06. That is also its band gap.", "The transition across r²SCAN's least direct gap, at A, is forbidden or nearly so: its Kane energy 2|p|²/m is under 0.01 eV. The first transition at that point whose mean Kane energy is 1 eV or more lies 0.05 eV higher.", "Some polarisation reaches 1 per μm at 4.80 eV, and at 5.89 eV all of them do, a spread of 1.09 eV. By axis, it is first reached at 5.89 eV across c and 4.80 eV along c.", "Up to 12 eV, the mean ε₂, smoothed by 0.1 eV, has 5 peaks, of which the lowest in energy and the most prominent are 0.95 at 5.4 eV, 4.0 at 6.9 eV, 3.5 at 9.1 eV and 3.5 at 9.8 eV.", "Spin–orbit coupling, which is left out, narrows the least direct gap by 0.16 eV, and may move the onsets by as much.", "The remaining notes are on the crystal's structure and ground state.", "An estimate puts this formula's other structure higher. It rests on a stored DFT result in the DFT code's r²SCAN+rVV10, shifted by a fit to the scale of the DFT code's r²SCAN. Only the shift depends on a structure that a learned potential relaxed."]}, "run_times": {"this_property": ["HSE06 single point with band energies (9 atoms, 45 k-points, bands at 4 k-points): 9 s on 16 vCPUs (AMD EPYC).", "r²SCAN single point with independent-particle optics (9 atoms, 128 k-points, 84 bands, k·p interpolation between the k-points): 36 s on 4 vCPUs (Intel Xeon).", "r²SCAN single point with independent-particle optics (9 atoms, 128 k-points, 1 k-point for the optics, 30 empty bands): 14 s on 4 vCPUs (Intel Xeon).", "Together these used 5.7 vCPU-minutes."]}}